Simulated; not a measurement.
{"formula": "CaFeOSe", "space_group": "Pnma", "property": "surface energy and band edges", "of": {"face": "(1 0 0)", "termination": "half a plane of Ca2Se2, with O at 0.30 Å beneath it as cut"}, "method": {"name": "r²SCAN on a slab, with HSE06 for the band edges that are marked so", "program": "dft"}, "notes": ["The cut leaves half of one plane on each side, and a face that ends in a whole plane can have very different values.", "The cut breaks 7.8 Ca–Se (2.93 Å) and 3.9 Fe–O (1.89 Å) bonds per nm², for the two new faces together.", "The slab is bare and stoichiometric. A learned potential (PET-OMat) chose its cut and starting positions, from which r²SCAN relaxed it, with its middle held.", "The remaining notes are on the crystal's structure and ground state.", "r²SCAN can choose the wrong magnetic order, or give one to a crystal that really has none.", "r²SCAN puts the magnetic metals Cr, Fe and Co too low in energy beside many of their compounds, so this crystal's energy above the hull may be too high."], "caution": "Some of these results are doubtful; see the notes after them.", "values": {"surface_energy_J_per_m2": null, "ionisation_energy_eV": null, "electron_affinity_eV": null}, "structure": {"cell": {"a": 5.897, "b": 3.91, "c": 13.034}, "sites": [["Ca", "4c", 0.2467, 0.25, 0.0818], ["Fe", "4c", 0.1137, 0.25, 0.7928], ["O", "4c", 0.2995, 0.25, 0.6751], ["Se", "4c", 0.2432, 0.25, 0.4029]], "relaxed_in": "r²SCAN", "starting_structure": "a calculated one from the Materials Project", "slab": {"atoms": 48, "thickness_A": 17.7, "surface_cell": {"a": 3.91, "b": 13.03, "gamma": 90.0}}}, "ground_state": {"method": "r²SCAN", "program": "dft", "energy_above_hull_meV_per_atom": 45, "magnetic_order": "antiferromagnetic"}, "notes_on_the_results": {"notes": ["The slab, or the cell that it's set against, may not have kept the crystal's state of spins and orbitals, since the slab has under a quarter of that cell's gap. So its figures are unreliable, and none is given as a value.", "The remaining notes are on the crystal's structure and ground state.", "Without a U, the gap in r²SCAN of a compound with moments on an open d shell can be several times too narrow."], "on_the_method": {"known_error": "None applies, since it gives no value."}}, "run_times": {"this_property": ["The learned potential PET-OMat, first guess at the structure, which DFT may not use (16 atoms): 14 s on 4 vCPUs (AMD EPYC).", "The learned potential PET-OMat, screening and relaxations of candidate slabs, 3 runs (at most 96 atoms): from 39 s (1 face) to 7.0 min (12 faces) on 16 vCPUs (AMD EPYC), summing to 8.7 min.", "r²SCAN relaxation in a fixed cell, 9 runs (spin-polarised, cell with vacuum): from 22 s (16 atoms, 15 k-points, 6 steps) to 3.3 min (96 atoms, 3 k-points, 6 steps) on 16 vCPUs, summing to 16 min.", "r²SCAN single point, 14 runs (spin-polarised): from 16 s (16 atoms, 40 k-points, cell with vacuum) to 3.9 min (48 atoms, 70 k-points, cell with vacuum) on 16 vCPUs, summing to 19 min.", "r²SCAN single point, 2 runs (16 atoms, spin-polarised): 22 s (15 k-points, cell with vacuum) and 45 s (72 k-points) on 4 vCPUs (AMD EPYC).", "r²SCAN single point with band energies, 4 runs (spin-polarised, cell with vacuum): from 2.3 min (32 atoms, 40 k-points, bands at 33 k-points) to 13 min (96 atoms, 8 k-points, bands at 18 k-points) on 16 vCPUs (AMD EPYC), summing to 23 min.", "r²SCAN single point with band energies (16 atoms, 24 k-points, bands at 1 k-point, spin-polarised): 21 s on 4 vCPUs (AMD EPYC).", "HSE06 single point with band energies (16 atoms, 24 k-points, bands at 2 k-points, spin-polarised): 69 s on 16 vCPUs (AMD EPYC).", "HSE06 single point, 4 runs (spin-polarised, cell with vacuum): from 75 s (16 atoms, 15 k-points) to 7.7 min (64 atoms, 3 k-points) on 16 vCPUs (AMD EPYC), summing to 20 min.", "Together these used 24 vCPU-hours.", "These runs were for 4 cuts of its faces together."]}}